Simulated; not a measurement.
{"formula": "TlBa2O3Br", "space_group": "P4/nmm", "property": "orbital make-up of the electronic states", "method": {"name": "r²SCAN, with Löwdin's projections of the states", "program": "our DFT code", "known_error": "In our tests on 61 crystals, our DFT code and VASP agreed within 0.05 eV on a centre and 1 point on a share nine times in ten, but another choice of orbitals often changes a share by 10 to 60% of itself, and typically moves a centre by 0.1 eV, or by 0.3 for an early metal's d and 0.7 for a metal's p."}, "notes": ["Our DFT code projects the states on free atoms' orbitals, made orthogonal by Löwdin's method, and our own script averages over energy, so counts and shares are approximate.", "A shell's centre is the mean energy of the middle 80% of its filled states, over all its element's atoms, and its marks are the means around their 10% and 90% points. Its count includes its share of the bonds, so a formally empty shell has one too.", "What a shell has below the lowest energy that is counted, as in the 2s bands of N, O and F, is left out, so its count can be short.", "Energies are from the valence-band top, and states are counted down to −12 eV, or −17 for Tl 6s and Ba 5p. A shell may have gaps between its marks, so its centre is a mean and needn't be a level. Weight in a distant band can pull a mark far out, and the centre too.", "The shares of the highest filled and the lowest empty state are means over any states that are degenerate with them. Those within 0.3 eV can differ, since a flatter band nearby can outweigh that state.", "The rest of the states lies in shells that aren't named, such as most elements' outer s, or in no orbital, as between the atoms. Most metals' empty p shells aren't projected on, so their neighbours' counts and shares take in part of that weight.", "The empty d shell of Ba is projected on for the shares, and not for the counts.", "The d shell of Ba is wide enough to take in part of the neighbours' states, so its weight in the filled states can be too high.", "These states are calculated without spin–orbit coupling, which would split Ba 5p, Br 4p and Tl 6p."], "caution": "The crystal's structure or ground state is in some doubt; see the notes after the results.", "values": {"filled_shells": {"Tl 6s": {"electrons_per_atom": 0.8, "centre_eV": -5.79, "lower_mark_eV": -7.3, "upper_mark_eV": -4.1}, "Tl 6p": {"electrons_per_atom": 0.8, "centre_eV": -3.17, "lower_mark_eV": -8.1, "upper_mark_eV": -1.7}, "Ba 5p": {"electrons_per_atom": 5.9, "centre_eV": -11.73, "lower_mark_eV": -12.0, "upper_mark_eV": -11.0}, "Br 4p": {"electrons_per_atom": 5.7, "centre_eV": -2.56, "lower_mark_eV": -3.4, "upper_mark_eV": -1.7}, "O 2p": {"electrons_per_atom": 5.2, "centre_eV": -1.89, "lower_mark_eV": -4.6, "upper_mark_eV": -1.1}}, "shares_within_0.3_eV_of_the_valence_band_top_percent": {"O 2p": 88, "Tl 6p": 1, "the rest": 11}, "shares_within_0.3_eV_of_the_conduction_band_bottom_percent": {"Tl 6s": 38, "O 2p": 25, "Br 4p": 7, "Tl 6p": 6, "Ba 5d": 2, "the rest": 22}, "shares_of_the_highest_filled_state_percent": {"O 2p": 89, "the rest": 11}, "shares_of_the_lowest_empty_state_percent": {"Tl 6s": 38, "O 2p": 22, "Br 4p": 6, "Tl 6p": 6, "Ba 5d": 2, "the rest": 26}}, "structure": {"origin_choice": 2, "cell": {"a": 4.375, "c": 15.481}, "sites": [["Tl", "2c", 0.25, 0.25, 0.2074], ["Ba", "2c", 0.25, 0.25, 0.6585], ["Ba", "2c", 0.25, 0.25, 0.9065], ["Br", "2c", 0.25, 0.25, 0.4244], ["O", "2c", 0.25, 0.25, 0.0668], ["O", "4f", 0.75, 0.25, 0.2323]], "relaxed_in": "r²SCAN", "starting_structure": "a calculated one, made by putting other elements into a structure from the Materials Project or the Crystallography Open Database and relaxing it with the learned potential PET-OMat"}, "ground_state": {"method": "r²SCAN", "program": "our DFT code", "energy_above_hull_meV_per_atom": 17, "magnetic_order": "none"}, "notes_on_the_results": {"notes": ["The highest energy at which Ba 5p holds most of the states is −11.43 eV, and the next band begins 0.30 eV above that.", "The remaining notes are on the crystal's structure and ground state.", "The crystal lies 17 meV per atom above another structure of this formula, one from our own calculations in space group P6_3/mmc.", "In r²SCAN, a gap as narrow as this crystal's is often half the real one, or less."]}, "run_times": {"this_property": ["Our DFT code, r²SCAN single point with density of states, 2 runs (14 atoms, 147 k-points, 676-point k-mesh for the density of states): 17 to 72 s each on 16 vCPUs (Intel Xeon).", "Of these, the runs added for the analysis of the shells (methods run: r²SCAN) used 4.5 vCPU-minutes.", "Of these, the runs added for the analysis of the band edges (methods run: r²SCAN) used 19 vCPU-minutes.", "A calculation may also rest on runs that weren't added for it."]}}